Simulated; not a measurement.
{"formula": "Ir5In3", "space_group": "Cmmm", "property": "relaxed structure and formation energy", "method": {"name": "r²SCAN", "program": "our DFT code", "known_error": "On alloys and other crystals with few anions or none in our tests, it missed measured formation enthalpies by 0.05 eV per atom and volumes by 1.5% on average. Its competing phases and elements may have used any of our builds. Put on one zero, their energies agreed within 0.13 meV per atom in nine of ten, but about one magnetic run in fifty ended in another state."}, "notes": ["The values with spin–orbit coupling rest on a further run, with no atom moved. All the others leave it out. In our tests on six compounds, our DFT code and VASP differed by 0.01 eV per atom on average in the coupling's effect on the formation energy.", "The hull is built from a list of measured and predicted phases of these elements, in the same method. Most of those were relaxed by a learned potential and then loosely by DFT, which in a few left the potential's cell as it was.", "In our tests the cohesive energies of 22 transition metals missed by 0.4 eV per atom on average, and a compound carries its elements' errors in proportion.", "The states at the Fermi level are averaged over about 0.1 eV.", "A label such as Ir1 counts that element's sites, in the structure's order.", "The formation energy is relative to fcc Ir and tetragonal In.", "Our list of phases has no other structure of this formula, so none was compared."], "values": {"formation_energy_eV_per_atom": 0.016, "energy_above_hull_meV_per_atom": 175, "cohesive_energy_eV_per_atom": 5.34, "band_gap_eV": 0.0, "states_at_fermi_level_per_eV_per_atom": 0.66, "unenhanced_sommerfeld_coefficient_mJ_per_K2_per_mol_of_atoms": 1.56, "density_g_per_cm3": 16.8, "volume_Å3_per_atom": 16.13, "magnetic_order": "none", "formation_energy_with_spin_orbit_eV_per_atom": 0.029, "band_gap_with_spin_orbit_eV": 0.0, "states_at_fermi_level_with_spin_orbit_per_eV_per_atom": 0.76, "dimensions_of_bonding": 3, "is_polar": false, "nearest_neighbours_Å": {"Ir–In": 2.73, "Ir–Ir": 2.8}, "neighbours": {"Ir1": "8 Ir (4 at 2.80 and 4 at 2.81 Å) and 4 In at 2.86 Å [cuboctahedron]", "Ir2": "6 In (4 at 2.79 and 2 at 2.80 Å) and 6 Ir (2 at 2.80 and 4 at 2.94 Å) [cuboctahedron]", "Ir3": "6 In (2 at 2.73, 2 at 2.76 and 2 at 2.87 Å) and 6 Ir (2 at 2.81 and 4 at 2.94 Å) [cuboctahedron]", "In1": "8 Ir (4 at 2.76 and 4 at 2.80 Å) and 4 In at 3.03 Å [cuboctahedron]", "In2": "10 Ir at 2.73 to 2.87 Å and 2 In at 3.03 Å [cuboctahedron]"}, "lowest_mixture_of_other_formulas": [{"formula": "IrIn2", "space_group": "Fm-3m", "share_of_atoms": 0.562, "formation_energy_eV_per_atom": -0.282, "structure_is_from": "Alexandria"}, {"formula": "Ir", "share_of_atoms": 0.438}], "energy_above_that_mixture_meV_per_atom": 175}, "structure": {"cell": {"a": 7.449, "b": 8.369, "c": 4.139}, "sites": [["Ir", "2a", 0, 0, 0], ["Ir", "4e", 0.25, 0.25, 0], ["Ir", "4h", 0.2542, 0, 0.5], ["In", "2b", 0.5, 0, 0], ["In", "4j", 0, 0.2354, 0.5]], "relaxed_in": "r²SCAN", "before_relaxation": {"source": "a guess, made by putting other elements into a known structure and scaling its cell", "space_group": "Cmmm", "cell": {"a": 7.11, "b": 8.869, "c": 4.347}, "sites": [["Ir", "2a", 0, 0, 0], ["Ir", "4e", 0.25, 0.25, 0], ["Ir", "4h", 0.2797, 0, 0.5], ["In", "2b", 0.5, 0, 0], ["In", "4j", 0, 0.2222, 0.5]]}}, "notes_on_the_results": {"notes": ["DFT reaches this structure both by itself and after a learned potential has taken the relaxation's first steps. No distortion of lower symmetry was looked for, except any that an order of spins or orbitals brings, so the crystal may be unstable against one.", "No lower state came from starting with parallel or opposed spins."]}, "run_times": {"relaxation_and_ground_state": ["The learned potential PET-MAD, first guess at the structure, which DFT may not use (8 atoms): 12 s on 4 vCPUs (AMD EPYC).", "Our DFT code, r²SCAN single point, 9 runs (8 atoms): from 11 s (250 k-points, light settings) to 23 s (686 k-points) on 4 vCPUs (AMD EPYC), summing to 2.3 min.", "Our DFT code, r²SCAN single point, 4 runs (16 atoms, spin-polarised, light settings): from 7 s (144 k-points) to 16 s (160 k-points) on 16 vCPUs (AMD EPYC), summing to 45 s.", "Our DFT code, r²SCAN relaxation (8 atoms, 300 k-points, 5 steps): 7 s on 16 vCPUs (AMD EPYC).", "Our DFT code, r²SCAN relaxation (8 atoms, 96 k-points, 5 steps): 13 s on 4 vCPUs (AMD EPYC).", "Our DFT code, r²SCAN single point with band energies (8 atoms, 336 k-points, bands at 275 k-points): 9 s on 16 vCPUs (AMD EPYC).", "Our DFT code, r²SCAN single point with density of states (8 atoms, 175 k-points, 1,400-point k-mesh for the density of states): 8 s on 16 vCPUs (AMD EPYC).", "Our DFT code, r²SCAN+SOC single point with density of states (8 atoms, 175 k-points, 1,400-point k-mesh for the density of states): 26 s on 16 vCPUs (AMD EPYC).", "Together these used 36 vCPU-minutes."]}}